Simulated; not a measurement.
{"formula": "Zn2SiO5", "space_group": "Imm2", "property": "spin–orbit splittings at the band edges", "method": {"name": "r²SCAN with spin–orbit coupling", "program": "dft", "known_error": "In our tests on 11 semiconductors with no atom heavier than tellurium, r²SCAN's split-off energies were typically 5% under the measured ones (in Carrier and Wei, arXiv:cond-mat/0403409), while its gaps are usually too narrow, and its spin splittings have had only one test against measurement (Sakano et al., arXiv:1205.3005)."}, "notes": ["The bands, and so the gap, were made self-consistent with spin–orbit coupling, with no atom moved.", "Coordinates of k are in the reciprocal axes of the conventional cell.", "The remaining notes are on the crystal's structure and ground state.", "The gap in r²SCAN is typically 20 to 30% too narrow, by our tests."], "values": {"r²SCAN_gap_without_the_coupling_eV": 2.91, "r²SCAN_gap_with_the_coupling_eV": 2.91, "valence_top_at": "near k = (0.33, 0, 0)", "conduction_bottom_at": "Γ", "valence_spin_splitting_meV": 0, "conduction_spin_splitting_meV": 0, "conduction_spin_splitting_coefficient_α_eV_Å": "under 0.05"}, "structure": {"cell": {"a": 7.685, "b": 11.145, "c": 5.067}, "sites": [["Zn", "8e", 0.2239, 0.1546, 0], ["Si", "4d", 0, 0.1375, 0.4896], ["O", "2a", 0, 0, 0.379], ["O", "2b", 0, 0.5, 0.3185], ["O", "4c", 0.3478, 0, 0.9862], ["O", "4d", 0, 0.1441, 0.8091], ["O", "8e", 0.1731, 0.1994, 0.3671]], "relaxed_in": "r²SCAN", "starting_structure": "a calculated one from the Alexandria database"}, "ground_state": {"method": "r²SCAN", "program": "dft", "energy_above_hull_meV_per_atom": 116, "magnetic_order": "none"}, "notes_on_the_results": {"notes": ["Without the coupling, neither edge is a threefold level that lies clear of the other bands, so no split-off energy is given.", "Spins at the valence edge: the band's two branches lie within 1 meV of each other. The edge is a valley away from the k-points at which time reversal makes them meet, so it has no linear coefficient.", "Spins at the conduction edge: the band's two branches lie within 1 meV of each other. Near Γ they have no splitting that is linear in k, or one with a coefficient under 0.05 eV Å."]}, "run_times": {"this_property": ["r²SCAN+SOC single point with band energies (16 atoms, 45 k-points, with a search for the band edges over many further k-points): 31 s on 16 vCPUs (AMD EPYC)."]}}